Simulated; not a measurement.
{"formula": "Ta2GeC", "space_group": "P6_3/mmc", "property": "electric field gradients and quadrupole couplings", "method": {"name": "r²SCAN", "program": "dft", "known_error": "In our tests on 74 crystals, 83 quadrupole couplings of various elements lay typically 10% from the measured ones, and within 25% four times in five, though small ones can be far off."}, "notes": ["The gradients are for atoms at rest. Vzz is the tensor's principal value of largest size. A coupling is the size of eQVzz/h, for the isotope's tabulated quadrupole moment Q (Stone, IAEA, INDC(NDS)-0833, 2021).", "Spin–orbit coupling is left out, which can move the gradients at and beside Ta. In our tests it moved some heavy elements' by next to nothing, and Bi's in Bi₂Se₃ by over half."], "caution": "Some of these results are doubtful; see the notes after them.", "structure": {"cell": {"a": 3.257, "c": 12.316}, "sites": [["Ta", "4f", "1/3", "2/3", 0.5937], ["Ge", "2c", "1/3", "2/3", 0.25], ["C", "2a", 0, 0, 0]], "relaxed_in": "r²SCAN", "starting_structure": "a calculated one, made by putting other elements into a structure from the Materials Project or the Crystallography Open Database and relaxing it with the learned potential PET-OMat"}, "values": {"sites": {"Ta": {"Vzz_1e21_V_per_m2": -0.66, "asymmetry": 0.0, "isotope": "181Ta", "quadrupole_coupling_size_MHz": 51.0, "highest_NQR_line_MHz": 10.9}, "Ge": {"Vzz_1e21_V_per_m2": -10.9, "asymmetry": 0.0, "Vzz_axis": "along c", "isotope": "73Ge", "quadrupole_coupling_size_MHz": 51.8, "highest_NQR_line_MHz": 8.63}, "C": {"Vzz_1e21_V_per_m2": -0.06, "asymmetry": 0.0}}}, "ground_state": {"method": "r²SCAN", "program": "dft", "energy_above_hull_meV_per_atom": 1, "magnetic_order": "none"}, "notes_on_the_results": {"notes": ["By Löwdin's projections, Ge's p orbital along the axis of Vzz holds 1.15 electrons, and the two across it 0.92 each on average. These counts move charge from anions to cations, so they compare only between sites with like neighbours, and to about 0.03 electron. In our tests such counts followed large changes of a gradient, but not always those of about 10%.", "At Ta and C, a coarser mesh of k-points may change the gradient by up to a quarter, or by 0.04 × 10²¹ V/m² where it is small."]}, "run_times": {"this_property": ["r²SCAN single point with electric field gradients (8 atoms, 4,375 k-points): 10 s on 16 vCPUs (AMD EPYC).", "r²SCAN single point with electric field gradients (8 atoms, 2,178 k-points): 21 s on 4 vCPUs (AMD EPYC).", "r²SCAN single point (8 atoms, 900 k-points): 15 s on 4 vCPUs (AMD EPYC).", "Together these used 5.1 vCPU-minutes."]}}